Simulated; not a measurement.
{"formula": "K3Bi2(AsO4)3", "space_group": "C2/c", "property": "relaxed structure and formation energy", "method": {"name": "r²SCAN", "program": "dft", "known_error": "On oxides and halides in our tests, it missed measured formation enthalpies by 0.07 eV per atom and volumes by 1% on average. Its competing phases and elements may have used any of our builds. Put on one zero, their energies agreed within 0.13 meV per atom in nine of ten, but about one magnetic run in fifty ended in another state."}, "notes": ["A learned potential took the relaxation's first steps, and DFT finished it. No distortion of lower symmetry was looked for, except any that an order of spins or orbitals brings, so the crystal may be unstable against one.", "The values with spin–orbit coupling rest on a further run, with no atom moved. All the others leave it out. In our tests on four compounds of Pb, formation energies lay 0.12 eV per atom below measured enthalpies on average without the coupling, and 0.03 below with it.", "The hull is built from a list of measured and predicted phases of these elements, in the same method. Most of those were relaxed by a learned potential and then loosely by DFT, which in a few left the potential's cell as it was.", "Without spin–orbit coupling, which lowers free atoms of Tl, Pb, Bi and Po, the cohesive energy is too high.", "A label such as K1 counts that element's sites, in the structure's order.", "Our list of phases has no other structure of this formula, so none was compared.", "With spin–orbit coupling a gap in r²SCAN is usually too narrow, so it needn't be nearer the real one than the gap without."], "caution": "Some of these results are doubtful; see the notes after them.", "structure": {"cell": {"a": 14.01, "b": 13.782, "c": 7.026, "beta": 114.52}, "sites": [["K", "4a", 0, 0, 0], ["K", "4e", 0, 0.223, 0.25], ["K", "4e", 0, 0.4823, 0.25], ["Bi", "8f", 0.2361, 0.3553, 0.1654], ["As", "4e", 0, 0.7438, 0.25], ["As", "8f", 0.2429, 0.3921, 0.6398], ["O", "8f", 0.0678, 0.3339, 0.9517], ["O", "8f", 0.0739, 0.1852, 0.6705], ["O", "8f", 0.1464, 0.0655, 0.365], ["O", "8f", 0.168, 0.4814, 0.6692], ["O", "8f", 0.1721, 0.3343, 0.4084], ["O", "8f", 0.2301, 0.1876, 0.1565]], "relaxed_in": "r²SCAN", "before_relaxation": {"source": "a measured one from the Crystallography Open Database", "space_group": "C2/c", "cell": {"a": 14.03, "b": 13.773, "c": 7.009, "beta": 114.71}, "sites": [["K", "4a", 0, 0, 0], ["K", "4e", 0, 0.223, 0.25], ["K", "4e", 0, 0.4809, 0.25], ["Bi", "8f", 0.2351, 0.3553, 0.1659], ["As", "4e", 0, 0.7426, 0.25], ["As", "8f", 0.2434, 0.3917, 0.641], ["O", "8f", 0.0689, 0.3355, 0.952], ["O", "8f", 0.0739, 0.1874, 0.671], ["O", "8f", 0.1469, 0.0656, 0.364], ["O", "8f", 0.1681, 0.4806, 0.674], ["O", "8f", 0.1725, 0.3346, 0.408], ["O", "8f", 0.2287, 0.1887, 0.155]]}}, "values": {"formation_energy_eV_per_atom": -1.672, "energy_above_hull_meV_per_atom": 0, "cohesive_energy_eV_per_atom": 4.16, "band_gap_eV": 4.11, "gap_is_direct": true, "least_direct_gap_eV": 4.11, "density_g_per_cm3": 5.12, "volume_Å3_per_atom": 15.43, "magnetic_order": "none", "formation_energy_with_spin_orbit_eV_per_atom": -1.619, "band_gap_with_spin_orbit_eV": 3.45, "least_direct_gap_with_spin_orbit_eV": 3.45, "dimensions_of_bonding": 3, "is_polar": false, "nearest_neighbours_Å": {"As–O": 1.67, "Bi–O": 2.23, "K–O": 2.68}, "neighbours": {"K1": "6 O (2 at 2.69, 2 at 2.74 and 2 at 2.83 Å) [KO₆ octahedron, angles 70 to 110°]", "K2": "8 O at 2.68 to 3.05 Å [2 more O at 3.58 Å]", "K3": "10 O at 2.69 to 3.34 Å", "Bi": "6 O at 2.23 to 2.56 Å", "As1 and As2": "4 O at 1.67 to 1.72 Å [AsO₄ tetrahedron, angles 103 to 116°]", "O1": "1 As at 1.71 Å, 1 Bi at 2.23 Å (As–O–Bi 135°) and 3 K (1 at 2.87, 1 at 3.05 and 1 at 3.34 Å)", "O2, O4 and O5": "1 As at 1.68 to 1.71 Å, 1 Bi at 2.25 to 2.49 Å and 2 K at 2.68 to 3.00 Å", "O3": "1 As at 1.67 Å and 3 K (1 at 2.69, 1 at 2.74 and 1 at 2.86 Å)", "O6": "1 As at 1.72 Å and 2 Bi at 2.31 and 2.56 Å"}, "shortest_distances_of_other_pairs_Å": {"K–K": 3.51, "K–As": 3.54, "Bi–Bi": 3.84, "K–Bi": 3.99}, "lowest_mixture_of_other_formulas": [{"formula": "K3Bi(AsO4)2", "space_group": "P2_1/m", "share_of_atoms": 0.525, "formation_energy_eV_per_atom": -1.736, "structure_is_by_analogy": true}, {"formula": "K3Bi5(AsO4)6", "space_group": "C2/c", "share_of_atoms": 0.475, "formation_energy_eV_per_atom": -1.55, "structure_is_from": "the Materials Project"}], "energy_above_that_mixture_meV_per_atom": -25}, "measured": ["Measured at an unlisted temperature: a = 14.030 Å, b = 13.773 Å, c = 7.009 Å and β = 114.71° (Acta Crystallographica E, 2004; COD 2203703). The relaxed volume is 0.3% larger. In the measured cell, the relaxed fractional coordinates put every atom within 0.04 Å of its measured place.", "Measured: volume 15.38 Å³/atom (293 K, diffraction)."], "notes_on_the_results": {"notes": ["Through its 6 O, Bi shares an edge with 1 Bi, and corners with 6 As. Through its 4 O, each As shares corners with 4 Bi. That count leaves out K.", "The formation energy is relative to bcc K, rhombohedral Bi, black As (not its usual form) and O₂ molecules.", "The relaxed crystal is itself among the listed phases, one from the Materials Project, and the Materials Project or the COD lists a sample in its space group.", "No moments survive from a start with parallel spins.", "The band gap is direct, at a point near k = (0.56, 0, −0.52). Here k is in the reciprocal axes of the conventional cell.", "Its band edges weren't searched for again with spin–orbit coupling, so its gap with that may be too wide.", "Without spin–orbit coupling, a wide gap in r²SCAN of an oxide of Bi is typically within about 10% of the measured edge of absorption."]}, "run_times": {"relaxation_and_ground_state": ["The learned potential PET-MAD, first guess at the structure, which DFT may not use (40 atoms): 11 s on 4 vCPUs (AMD EPYC).", "r²SCAN single point, 2 runs (40 atoms): 14 s (18 k-points, spin-polarised) and 21 s (75 k-points) on 16 vCPUs (AMD EPYC).", "r²SCAN single point (40 atoms, 12 k-points): 20 s on 4 vCPUs (AMD EPYC).", "r²SCAN relaxation (40 atoms, 18 k-points, 6 steps): 21 s on 16 vCPUs (AMD EPYC).", "r²SCAN single point with band energies, 3 runs (40 atoms, 18 k-points): from 21 s (bands at 35 k-points) to 40 s (bands at 68 k-points) on 16 vCPUs (AMD EPYC), summing to 86 s.", "r²SCAN+SOC single point with band energies (40 atoms, 12 k-points, bands at 12 k-points): 40 s on 16 vCPUs (AMD EPYC).", "Together these used 51 vCPU-minutes."]}}